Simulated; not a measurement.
{"formula": "FeCl2", "space_group": "R-3m", "property": "the electronic and static permittivities, Born charges and optical vibrations at Γ", "method": {"name": "the dielectric response, starting from the crystal as relaxed in r²SCAN+D4", "program": "our DFT code", "run_in": "r²SCAN+D4, with HSE06's ε∞", "as_run": ["Our DFT code calculated the vibrations at Γ and the Born charges in r²SCAN+D4, from the forces and the Berry phases with atoms moved, for the relaxed crystal, in its magnetic order and averaged over that order's domains. Perturbation theory here doesn't take that functional with spin, so the electronic permittivity is HSE06's, on the same structure. In our tests HSE06's electronic permittivity was 5% below the measured one in MnO, and 7 to 25% below PBEsol+U's in four oxides."], "by_quantity": ["birefringence: HSE06, on the structure from r²SCAN+D4, of the electrons alone, at long wavelengths; in size", "electronic permittivity: HSE06, on the structure from r²SCAN+D4", "refractive index: HSE06, on the structure from r²SCAN+D4, of the electrons alone, at long wavelengths"], "in_general": "Perturbation theory gives the electronic permittivity and, except in most magnets, the Born charges. Where it can't take the ground state's functional, another stands in. Harmonic vibrations give the ions' part. Against measurements, r²SCAN's electronic permittivity was typically 5% off (HSE06's 2%), at worst 31% high or 66% low, and the top frequency 3%. Across 120 crystals, r²SCAN's static permittivity was typically 4% off below 20, and 21% above. Our DFT code gives the electrons' response and force constants. A repeat uses VASP. Our own scripts take slopes where runs give only forces or Berry phases, impose symmetry and sum rules, find the modes, and apply Gonze and Lee's formulas."}, "notes": ["Our DFT code calculated the vibrations at Γ and the Born charges in r²SCAN+D4, from the forces and the Berry phases with atoms moved, for the relaxed crystal, in its magnetic order and averaged over that order's domains. Perturbation theory here doesn't take that functional with spin, so the electronic permittivity is HSE06's, on the same structure. In our tests HSE06's electronic permittivity was 5% below the measured one in MnO, and 7 to 25% below PBEsol+U's in four oxides."], "values": {"electronic_permittivity": "3.35 (in HSE06, on the structure from r²SCAN+D4)", "static_permittivity": 6.2, "refractive_index": "1.829 (in HSE06, on the structure from r²SCAN+D4)", "birefringence": "0.197 (in HSE06, on the structure from r²SCAN+D4)", "lowest_optical_vibration_at_Γ_in_cm⁻¹": "146 (in r²SCAN+D4)", "highest_vibration_at_Γ_without_the_longitudinal_shift_in_cm⁻¹": "253 (in r²SCAN+D4)", "highest_vibration_at_Γ_with_the_longitudinal_shift_in_cm⁻¹": 275}, "structure": {"cell": {"a": 3.554, "c": 17.604}, "sites": [["Fe", "3a", 0, 0, 0], ["Cl", "6c", 0, 0, 0.2554]], "relaxed_in": "r²SCAN+D4", "starting_structure": "a calculated one from the Materials Project"}, "notes_on_the_results": {"notes": ["Electronic permittivity ε∞, with the ions held: 3.58 in the plane of a and b and 2.87 along c, with a mean of 3.35. Well below the gap and above the vibrations, the mean gives a refractive index of 1.829, and the birefringence is 0.197, with the lower index for a field along c.", "Born charges in e, as means over directions: Fe +1.95 (principal values +1.02, +2.42 and +2.42), Cl −0.98 (principal values −1.21, −1.21 and −0.51).", "Static permittivity, with the ions free and the cell held: 7.64 in the plane of a and b and 3.27 along c, with a mean of 6.18. Of the 2.84 that the ions add to the mean, 2.70 comes from the vibration at 188 cm⁻¹ (kinetic energy 56% Fe and 44% Cl). The polar vibrations' mean frequency, weighted by what each adds and taken over inverse squares, is 190 cm⁻¹.", "Optical vibrations at Γ, without the longitudinal shift, in cm⁻¹: 146 (×2), 188* (×2), 249, 253*. Those marked * are infrared-active. The lowest one's kinetic energy is 100% Cl, and the highest one's 56% Fe and 44% Cl. With the field that a long polar wave brings, the highest frequency in any direction is 275 cm⁻¹.", "For comparison, the crystal was relaxed again and calculated wholly in PBEsol, with a U of 3.5 eV on Fe, without dispersion forces. Its volume there is 7.9% larger. That gives a mean electronic permittivity of 3.42 and a static one of 6.04, with the lowest vibration at 146 cm⁻¹."]}, "run_times": {"this_calculation": ["Our DFT code, r²SCAN+D4 finite-difference Γ-point phonons with their ground state (12 atoms, 144 k-points, spin-polarised): 15 min on 16 vCPUs (AMD EPYC).", "Our DFT code, r²SCAN+D4 single point with Berry-phase polarisation, 10 runs (12 atoms, 6×6×6 k-mesh, spin-polarised): 43 s to 31 min each on 16 vCPUs, summing to 2.1 h.", "Our DFT code, r²SCAN+D4 single point with Berry-phase polarisation, with its SCF unconverged, 2 runs (12 atoms, 6×6×6 k-mesh, spin-polarised): 3.5 to 6.8 min each on 16 vCPUs.", "Our DFT code, HSE06 single point (12 atoms, 36 k-points, spin-polarised): 7.9 min on 16 vCPUs (AMD EPYC).", "Our DFT code, HSE06 DFPT permittivity and Born charges with their ground state (12 atoms, 36 k-points, spin-polarised): 15 min on 32 vCPUs (Intel Xeon).", "Our DFT code, PBEsol+U single point, 4 runs (12 atoms, spin-polarised): from 4 s (3×3×3 k-mesh, light settings) to 8 s (40 k-points) on 4 vCPUs (AMD EPYC), summing to 24 s.", "Our DFT code, PBEsol+U search for the lowest filling of the orbitals, 2 runs (12 atoms, 8 k-points, spin-polarised, light settings): 3 to 13 s each on 4 vCPUs (AMD EPYC).", "Our DFT code, PBEsol+U relaxation, 3 runs (12 atoms, spin-polarised): from 25 s (36 k-points, 2 steps) to 2.5 min (40 k-points, 17 steps) on 16 vCPUs (Intel Xeon), summing to 3.4 min.", "Our DFT code, PBEsol+U single point with band energies, 2 runs (12 atoms, 144 k-points, spin-polarised): 8 s (bands at 5 k-points) and 26 s (bands at 85 k-points) on 16 vCPUs.", "Our DFT code, PBEsol+U DFPT Γ-point phonons, permittivity and Born charges with their ground state (12 atoms, 60 k-points, 96-point k-mesh for the field's response in a reduced basis, 192-point k-mesh for the sum of the electric susceptibility, spin-polarised): 12 min on 16 vCPUs (AMD EPYC).", "Together these used 55 vCPU-hours."]}}